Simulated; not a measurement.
{"material": "amorphous SiO₂/largely crystalline HfO₂ with an oxide layer of 50% Hg and 50% Sn", "family": "dipole layers between amorphous silica and largely crystalline hafnia", "design": {"dopant": "Hg", "codopant": "Sn", "share": 50}, "added_cations_1e14_per_cm2": {"Hg": 3.63, "Sn": 3.63}, "method": "Learned potentials made this structure. NEP89 quenched the two films, and PET-MAD relaxed them, and then, with every mass set to 25 u, melted the middle of the stack at 5000 K, held it at 3200 K for 4.5 ps, cooled it to 1400 K in 9 ps and then to 100 K, and relaxed it. r²SCAN at 500 eV (PAW, Γ point, dipole correction) then relaxed it for up to 12 steps, towards 0.12 eV/Å. Atoms tagged 0 stayed where the potentials put them, and those tagged 2 moved as one body. The undoped stacks' and crystalline oxides' values were calculated beforehand in the DFT code, with the same PAW files. A threshold shift is the vacuum step of a blank, which is the same stack with a layer of HfO₂, less this stack's.", "check_against_measurements": "This method missed its check: for six elements, differences between mean shifts were 0.32 V off, where 0.25 was allowed and predicting no change gives 0.44. That supports a large change's direction, and not its size. The other quantities are unchecked. No measured shift was compared for Hg. No measured shift was compared for Sn.", "limits": "There is no silicon channel, gate metal or fixed charge, and the layer was put at the interface by hand. The potentials have no explicit long-range electrostatics. PET-MAD's energies favour large dipoles more than r²SCAN's do, so it probably exaggerates differences between layers. The slab's free faces can set its gap. The melt's height is fixed by an assumed volume for each oxide, which the added thickness mostly repeats.", "note": "This is one small glass. Its step scatters from glass to glass by 0.6 to 1.2 V, depending on the layer, so only the mean of many is a prediction. A state's shares are as the DFT code divides it among the atoms, and another division would give other shares.", "zero_of_the_shifts": "The blank only adds HfO₂ to HfO₂, which should shift nothing, yet its vacuum step lies 0.26 ± 0.05 V from that of the stack with no layer, for an unknown cause. So the zero of these shifts is unsure by about that much, and those from the blank were mostly more negative than the measured ones.", "threshold_shift_of_all_cells_V": {"mean": -0.387, "standard_error": 0.074, "cells": 104, "mean_from_the_stack_with_no_layer": -0.126}, "left_out_of_the_mean_because": "the gap was under 0.2 eV", "r2SCAN": {"vacuum_step_hafnia_less_silica_eV": 0.189, "slab_gap_eV": 0.08, "highest_filled_state_shares": {"Si": 0.0, "O": 0.86, "Hf": 0.03, "Hg": 0.03, "Sn": 0.08}, "lowest_empty_state_shares": {"Si": 0.0, "O": 0.77, "Hf": 0.03, "Hg": 0.1, "Sn": 0.09}, "threshold_shift_V": -0.586, "largest_force_left_eV_per_angstrom": 0.057, "dopants": {"Hg": {"effective_coordination_number": 2.83, "oxygen_bond_angstrom": 2.086, "share_of_its_oxygens_on_Si": 0.4, "share_of_its_oxygens_on_Hf": 0.6}, "Sn": {"effective_coordination_number": 5.03, "oxygen_bond_angstrom": 2.079, "share_of_its_oxygens_on_Si": 0.26, "share_of_its_oxygens_on_Hf": 0.79}}, "Si_O_Si_bridges": 42, "oxygens_on_one_Si": 12, "O_O_bonds": 0}, "structure_from_the_learned_potentials": {"cell_angstrom": [10.5, 10.5, 30.0], "elements": "Si O O Si Si Si Si O O Si Si O Si O O O O O O Si O O Si O O O O Si O Si O Si O O O O O O Si O O O Si O Si O Si Si O Si O Si Si O O Si O O O O O O O Si O Si O O O O O O O O O O Hf O O O O O O Hf Hf O Hf Hf Hf Hf O Hf O O Hf Hf Hf O O O O O O Hf Hf O O O O O O O Hf O O Hf O O O O O Hf O Hf O O O O O O O Hf O Hf O Hf Hf O O O Hf O Hf Hf Hg Sn O Sn O O O O O O O O O O Sn O Hg Sn Hg Hg", "tags": "11100111110010101000110110011010100010101011100001110010100110110111010111121121121111111211121121112122112111212211122121112212122112112111221111111111111111111111", "positions_angstrom": [[0.093, 0.859, 12.777], [3.803, 2.292, 12.96], [1.851, 5.944, 10.704], [3.596, 3.694, 6.519], [5.059, 10.08, 8.339], [9.231, 3.412, 11.737], [1.256, 7.708, 14.373], [10.127, 9.888, 12.227], [4.801, 7.62, 16.006], [1.864, 7.456, 11.268], [6.963, 6.134, 8.106], [6.933, 4.547, 8.397], [10.008, 9.302, 10.725], [4.485, 0.013, 5.129], [1.698, 9.083, 15.16], [4.47, 0.942, 7.643], [1.589, 1.116, 12.161], [0.477, 1.61, 7.786], [4.698, 9.013, 7.191], [1.615, 8.083, 6.978], [10.207, 7.382, 14.708], [10.224, 5.814, 9.238], [4.222, 6.594, 6.472], [0.063, 4.221, 11.314], [8.109, 3.613, 10.587], [10.227, 4.294, 7.128], [6.672, 10.283, 8.506], [4.406, 9.173, 11.097], [4.309, 4.62, 10.534], [5.058, 1.201, 6.126], [8.675, 4.045, 13.112], [3.952, 9.093, 5.727], [10.02, 10.473, 9.614], [4.401, 7.62, 5.191], [2.312, 8.982, 5.769], [0.42, 6.954, 6.906], [1.362, 7.625, 12.774], [8.428, 6.353, 7.404], [4.3, 3.278, 9.628], [5.656, 6.439, 7.214], [0.793, 8.34, 10.422], [4.059, 3.789, 8.067], [3.141, 1.376, 11.805], [7.511, 7.244, 15.878], [7.217, 3.245, 9.303], [4.502, 2.638, 5.675], [7.608, 0.792, 7.607], [0.862, 3.185, 7.603], [8.03, 2.126, 8.478], [7.182, 7.742, 10.844], [3.411, 7.921, 11.244], [0.795, 4.911, 10.064], [9.959, 5.845, 7.644], [2.048, 3.235, 6.503], [5.95, 8.737, 11.298], [10.395, 0.1, 8.04], [6.812, 7.039, 9.438], [1.39, 3.783, 9.03], [3.802, 5.15, 5.871], [4.215, 9.717, 9.605], [3.363, 2.106, 10.356], [8.996, 0.065, 7.178], [4.3, 5.033, 16.922], [3.532, 2.329, 14.597], [0.916, 9.347, 7.779], [7.463, 3.272, 13.946], [5.792, 2.599, 9.698], [8.582, 8.54, 10.65], [6.688, 1.162, 6.29], [8.842, 7.022, 18.45], [2.917, 7.122, 7.387], [7.352, 6.633, 12.009], [1.182, 0.52, 20.786], [9.697, 2.774, 19.897], [6.695, 8.516, 20.806], [6.8, 0.23, 24.871], [3.122, 8.381, 16.651], [9.628, 1.884, 11.979], [8.73, 6.006, 23.231], [3.406, 8.289, 18.699], [2.564, 1.154, 15.045], [9.994, 3.966, 22.49], [0.762, 8.279, 19.954], [7.36, 0.095, 19.941], [7.712, 3.419, 19.213], [1.897, 6.867, 17.466], [2.343, 5.119, 16.22], [4.78, 8.761, 20.003], [0.239, 2.282, 21.48], [5.328, 5.806, 23.741], [8.45, 4.982, 20.37], [5.635, 2.34, 21.985], [7.79, 9.298, 18.305], [3.641, 9.397, 23.699], [2.44, 0.878, 19.233], [10.271, 5.851, 21.758], [7.667, 7.584, 22.525], [1.748, 2.827, 20.01], [8.925, 3.622, 17.63], [3.688, 0.049, 20.675], [6.712, 4.807, 24.715], [8.034, 1.343, 18.45], [0.432, 7.507, 22.995], [5.56, 9.848, 23.681], [6.36, 8.656, 16.944], [3.699, 1.927, 18.062], [7.474, 2.672, 22.782], [6.058, 2.898, 17.828], [6.242, 4.937, 19.12], [3.44, 7.761, 21.238], [2.052, 2.469, 22.616], [9.06, 7.442, 21.062], [2.804, 0.541, 22.444], [6.126, 7.876, 23.851], [6.875, 2.039, 20.423], [7.318, 6.535, 19.773], [6.284, 6.181, 21.9], [6.446, 0.262, 22.064], [4.686, 4.093, 22.718], [5.869, 7.575, 18.584], [3.574, 6.537, 24.243], [2.973, 4.069, 21.537], [3.464, 5.326, 19.938], [9.714, 8.841, 18.536], [8.609, 9.263, 23.142], [9.953, 0.798, 22.586], [0.609, 5.423, 19.8], [8.965, 2.393, 24.82], [4.627, 9.884, 16.605], [1.901, 5.632, 22.209], [4.521, 1.283, 23.268], [0.399, 3.751, 18.453], [0.376, 4.761, 16.527], [8.242, 0.922, 23.702], [2.335, 4.059, 17.924], [10.311, 9.259, 21.823], [8.366, 4.049, 23.916], [9.294, 10.007, 20.163], [7.036, 0.304, 16.164], [4.37, 2.892, 20.51], [2.524, 7.665, 22.999], [1.519, 9.596, 22.747], [4.369, 3.928, 18.6], [8.848, 1.627, 16.739], [5.26, 4.57, 12.286], [1.042, 0.389, 16.007], [2.001, 10.159, 17.665], [2.128, 6.826, 19.499], [9.859, 10.077, 16.854], [2.968, 3.792, 14.863], [5.002, 1.905, 15.226], [3.932, 10.438, 11.983], [2.405, 6.761, 14.977], [6.938, 2.012, 13.091], [5.589, 10.366, 18.936], [6.287, 4.431, 14.026], [0.387, 1.942, 17.23], [10.375, 0.923, 14.371], [6.173, 0.384, 14.084], [8.015, 2.817, 15.358], [8.766, 6.985, 13.375], [5.359, 1.16, 17.184], [9.184, 5.954, 16.445], [6.027, 5.652, 15.979]]}, "structure_after_r2SCAN": {"cell_angstrom": [10.5, 10.5, 30.0], "elements": "Si O O Si Si Si Si O O Si Si O Si O O O O O O Si O O Si O O O O Si O Si O Si O O O O O O Si O O O Si O Si O Si Si O Si O Si Si O O Si O O O O O O O Si O Si O O O O O O O O O O Hf O O O O O O Hf Hf O Hf Hf Hf Hf O Hf O O Hf Hf Hf O O O O O O Hf Hf O O O O O O O Hf O O Hf O O O O O Hf O Hf O O O O O O O Hf O Hf O Hf Hf O O O Hf O Hf Hf Hg Sn O Sn O O O O O O O O O O Sn O Hg Sn Hg Hg", "tags": "11100111110010101000110110011010100010101011100001110010100110110111010111121121121111111211121121112122112111212211122121112212122112112111221111111111111111111111", "positions_angstrom": [[0.131, 0.869, 12.752], [3.788, 2.3, 12.994], [1.898, 5.967, 10.664], [3.596, 3.694, 6.519], [5.059, 10.08, 8.339], [9.264, 3.438, 11.731], [1.24, 7.629, 14.396], [10.136, 9.901, 12.23], [4.818, 7.618, 16.059], [1.9, 7.455, 11.291], [6.963, 6.134, 8.106], [6.933, 4.547, 8.397], [10.033, 9.297, 10.732], [4.485, 0.013, 5.129], [1.619, 9.013, 15.194], [4.47, 0.942, 7.643], [1.631, 1.077, 12.13], [0.477, 1.61, 7.786], [4.698, 9.013, 7.191], [1.615, 8.083, 6.978], [10.204, 7.238, 14.728], [10.233, 5.823, 9.237], [4.222, 6.594, 6.472], [0.085, 4.272, 11.327], [8.136, 3.628, 10.587], [10.227, 4.294, 7.128], [6.672, 10.283, 8.506], [4.455, 9.186, 11.112], [4.375, 4.642, 10.533], [5.058, 1.201, 6.126], [8.694, 4.045, 13.123], [3.952, 9.093, 5.727], [10.022, 10.462, 9.615], [4.401, 7.62, 5.191], [2.312, 8.982, 5.769], [0.42, 6.954, 6.906], [1.37, 7.526, 12.803], [8.428, 6.353, 7.404], [4.33, 3.298, 9.628], [5.656, 6.439, 7.214], [0.846, 8.368, 10.461], [4.059, 3.789, 8.067], [3.182, 1.388, 11.803], [7.448, 7.158, 15.964], [7.234, 3.252, 9.306], [4.502, 2.638, 5.675], [7.608, 0.792, 7.607], [0.862, 3.185, 7.603], [8.03, 2.126, 8.478], [7.211, 7.731, 10.841], [3.436, 7.961, 11.335], [0.818, 4.932, 10.056], [9.959, 5.845, 7.644], [2.048, 3.235, 6.503], [5.999, 8.745, 11.3], [10.395, 0.1, 8.04], [6.82, 7.042, 9.438], [1.39, 3.783, 9.03], [3.802, 5.15, 5.871], [4.229, 9.684, 9.61], [3.389, 2.141, 10.37], [8.996, 0.065, 7.178], [4.292, 4.858, 16.844], [3.478, 2.254, 14.613], [0.916, 9.347, 7.779], [7.476, 3.306, 13.961], [5.812, 2.604, 9.71], [8.631, 8.493, 10.668], [6.688, 1.162, 6.29], [8.986, 6.937, 18.451], [2.917, 7.122, 7.387], [7.351, 6.611, 12.005], [1.217, 0.416, 20.832], [9.674, 2.697, 19.936], [6.709, 8.411, 20.818], [6.807, 0.104, 24.901], [3.03, 8.346, 16.716], [9.673, 1.911, 11.969], [8.737, 5.88, 23.26], [3.405, 8.261, 18.729], [2.618, 0.99, 15.048], [10.001, 3.84, 22.519], [0.789, 8.204, 19.976], [7.392, -0.028, 19.991], [7.699, 3.304, 19.237], [1.915, 6.793, 17.532], [2.265, 5.038, 16.24], [4.775, 8.658, 20.06], [0.234, 2.17, 21.528], [5.334, 5.68, 23.77], [8.398, 4.867, 20.413], [5.645, 2.212, 22.013], [7.86, 9.153, 18.365], [3.647, 9.271, 23.728], [2.429, 0.771, 19.272], [10.29, 5.732, 21.826], [7.673, 7.458, 22.554], [1.734, 2.7, 20.008], [8.912, 3.536, 17.659], [3.737, -0.039, 20.676], [6.719, 4.681, 24.744], [8.061, 1.218, 18.468], [0.439, 7.381, 23.024], [5.567, 9.722, 23.71], [6.352, 8.69, 17.083], [3.661, 1.854, 18.097], [7.481, 2.546, 22.811], [6.044, 2.797, 17.89], [6.291, 4.91, 19.064], [3.44, 7.642, 21.253], [2.059, 2.343, 22.645], [9.071, 7.321, 21.084], [2.811, 0.415, 22.473], [6.132, 7.75, 23.88], [6.869, 1.904, 20.436], [7.413, 6.522, 19.721], [6.301, 6.06, 21.91], [6.452, 0.136, 22.093], [4.693, 3.967, 22.747], [5.862, 7.485, 18.619], [3.58, 6.411, 24.272], [2.993, 3.947, 21.607], [3.479, 5.237, 19.989], [9.802, 8.787, 18.541], [8.615, 9.137, 23.172], [9.959, 0.672, 22.616], [0.602, 5.328, 19.854], [8.972, 2.267, 24.85], [4.584, 9.812, 16.587], [1.908, 5.506, 22.238], [4.527, 1.157, 23.297], [0.407, 3.665, 18.499], [0.336, 4.709, 16.591], [8.249, 0.796, 23.731], [2.356, 4.048, 17.978], [10.309, 9.147, 21.871], [8.373, 3.923, 23.945], [9.33, 9.919, 20.188], [6.996, 0.272, 16.192], [4.382, 2.816, 20.522], [2.53, 7.539, 23.028], [1.526, 9.47, 22.776], [4.368, 3.863, 18.653], [8.858, 1.582, 16.763], [5.331, 4.581, 12.286], [1.022, 0.357, 15.986], [1.936, 10.06, 17.669], [2.137, 6.731, 19.568], [9.831, 10.058, 16.84], [2.791, 3.65, 14.922], [4.976, 1.892, 15.259], [4.041, 10.488, 11.983], [2.406, 6.726, 15.056], [6.87, 2.09, 13.07], [5.656, 10.194, 18.851], [6.317, 4.479, 14.084], [0.405, 1.896, 17.236], [10.422, 0.953, 14.351], [6.197, 0.502, 14.149], [8.006, 2.737, 15.341], [8.765, 6.921, 13.373], [5.302, 1.101, 17.224], [9.09, 5.823, 16.454], [5.914, 5.734, 16.064]]}, "run_times": ["melt and quench of 2 cells with the learned potential PET-MAD, 64 runs (164 atoms): 2,399 to 5,592 s each on 4 vCPUs (AMD EPYC, Intel Xeon).", "r²SCAN relaxation, 123 runs (164 atoms): 128 to 1,615 s each on 16 vCPUs (AMD EPYC, Intel Xeon).", "HSE06 single point, 4 runs (164 atoms): 412 to 1,012 s each on 16 vCPUs (AMD EPYC, Intel Xeon)."]}